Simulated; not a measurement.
{"formula": "Sc4PdGa", "space_group": "Cm", "property": "a calculation that gave no result", "of": {"calculation": "magnetocrystalline anisotropy", "settings": {"functional": "r2SCAN", "self-consistent": false}}, "method": {"name": "magnetocrystalline anisotropy, for the crystal as relaxed in r²SCAN", "program": "dft"}, "notes": ["The remaining notes are on the crystal's structure and ground state.", "r²SCAN can give a metal moments that are too large, or that the real one lacks, and can choose the wrong order."], "structure": {"cell": {"a": 11.234, "b": 3.391, "c": 7.921, "beta": 122.67}, "sites": [["Sc", "2a", 0, 0, 0], ["Sc", "2a", 0.1805, 0, 0.7281], ["Sc", "2a", 0.4174, 0, 0.2841], ["Sc", "2a", 0.7295, 0, 0.408], ["Pd", "2a", 0.7081, 0, 0.0236], ["Ga", "2a", 0.4482, 0, 0.6734]], "relaxed_in": "r²SCAN", "starting_structure": "a calculated one from the Alexandria database"}, "ground_state": {"method": "r²SCAN", "program": "dft", "energy_above_hull_meV_per_atom": 77, "magnetic_order": "ferromagnetic"}, "notes_on_the_results": {"notes": ["The anisotropy is not settled, since the spins' response to spin–orbit coupling could not be solved."]}, "run_times": {"this_calculation": ["r²SCAN single point with force-theorem magnetic anisotropy, stopped by an error (6 atoms, 300 k-points, spin-polarised): 32 s on 16 vCPUs (AMD EPYC)."]}}